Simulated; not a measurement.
{"material": "amorphous Ge₅₀Si₅₀ oxide", "nominal_atomic_percent": {"Ge": 16.67, "O": 66.67, "Si": 16.67}, "how_its_cells_were_made": "The learned potential PET-MAD-S 1.6 cooled 6 melts of about 102 atoms (starting temperature 3800 to 4300 K) at 84 to 94 K/ps, with its pressure corrected to DFT's, to 45% of their starting temperature, and then to 300 K in a few ps. VASP, in r²SCAN+rVV10 without spin, then relaxed each glass's atoms and volume at 0 K. Springs kept the hot anions from pairing. So fast a quench leaves more disorder than a real glass has, and the composition may really crystallise or unmix.", "cell": "Number 6 of 6. One cell's values scatter about the glass's.", "atoms_in_the_cell": {"Ge": 17, "O": 68, "Si": 17}, "structure": {"method": "A learned potential's quench, last relaxed in r²SCAN+rVV10 by our DFT code.", "cubic_cell_side_angstrom": 11.553, "positions_angstrom": {"Ge": [[3.94, 7.06, 7.86], [3.11, 7.81, 10.54], [10.8, 10.97, 3.41], [7.62, 9.94, 6.27], [1.49, 8.37, 6.25], [10.69, 5.03, 1.67], [7.14, 7.05, 7.17], [5.77, 2.61, 6.19], [4.88, 9.88, 0.32], [6.89, 2.19, 1.84], [8.86, 6.56, 11.39], [7.49, 8.81, 1.57], [1.1, 11.46, 6.23], [7.64, 11.23, 3.51], [2.85, 6.41, 2.72], [1.1, 3.2, 9.63], [10.06, 2.19, 2.45]], "O": [[7.88, 10.46, 1.95], [5.89, 3.58, 2.21], [8.59, 2.42, 1.54], [10.33, 6.69, 10.42], [7.21, 5.54, 6.34], [2.62, 0.43, 0.93], [4.85, 1.3, 5.53], [11.24, 2.31, 9.18], [9.13, 1.05, 8.38], [5.76, 5.96, 4.14], [5.68, 6.94, 8.13], [10.57, 2.48, 6.63], [0.68, 3.33, 4.7], [6.6, 1.28, 9.37], [11.17, 3.37, 1.84], [9.14, 5.18, 0.87], [2.43, 3.06, 8.53], [6.28, 1.42, 0.42], [7.26, 6.3, 10.67], [10.68, 5.93, 3.16], [10.25, 4.79, 5.53], [4.66, 10.66, 1.87], [8.84, 8.01, 0.83], [2.13, 5.46, 3.98], [6.44, 3.54, 4.9], [9.35, 9.55, 6.41], [6.74, 8.44, 6.22], [6.81, 10.63, 4.89], [9.26, 11.22, 4.17], [4.52, 6.84, 10.88], [2.3, 1.14, 5.99], [0.42, 5.63, 0.68], [11.46, 7.94, 6.97], [7.23, 10.93, 7.65], [2.37, 4.49, 6.36], [10.85, 0.65, 2.17], [6.8, 1.17, 3.24], [3.3, 9.18, 0.03], [6.2, 8.76, 0.39], [0.6, 4.87, 9.72], [3.44, 5.5, 8.48], [11.54, 0.25, 7.52], [5.34, 4.49, 11.42], [11.21, 9.4, 2.75], [5.4, 10.89, 10.57], [3.3, 0.57, 3.54], [3.61, 5.21, 1.72], [4.73, 3.54, 7.24], [2.17, 10.02, 2.65], [4.1, 1.55, 10.48], [3.68, 2.75, 1.17], [1.47, 7.24, 10.53], [1.26, 8.3, 4.53], [3.24, 3.03, 4.37], [8.83, 7.31, 7.69], [1.62, 7.5, 2.13], [4.18, 7.55, 2.96], [6.85, 8.17, 3.08], [3.38, 8.33, 8.91], [2.95, 7.39, 6.44], [1.64, 2.45, 11.09], [8.25, 5.31, 3.93], [9.79, 2.55, 4.14], [1.9, 9.99, 6.72], [0.39, 11.33, 4.66], [7.19, 1.98, 6.95], [6.11, 6.33, 1.48], [9.62, 7.29, 5.15]], "Si": [[1.18, 8.81, 3.01], [2.99, 1.78, 0.1], [6.92, 5.07, 4.82], [3.27, 4.12, 7.64], [5.72, 7.01, 2.92], [3.4, 1.48, 4.84], [10.72, 3.27, 5.26], [7.54, 0.91, 8.1], [5.61, 0.94, 10.59], [10.61, 1.52, 7.92], [3.16, 11.2, 2.24], [5.82, 6.06, 11.45], [4.63, 4.03, 1.27], [9.87, 8.01, 6.6], [0.3, 6.12, 10.7], [9.7, 5.85, 4.44], [2.1, 4.09, 4.82]]}}, "density": {"method": "The volume that VASP's r²SCAN+rVV10 gave after the learned potential's quench.", "known_error": "It was 4% from the measured density (root mean square) in 45 oxide glasses and dense films.", "g_per_cm3": 3.02}, "thermal_conductivity": {"method": "Calculated by the harmonic theory of Allen and Feldman, in r²SCAN+rVV10 without spin, by our plane-wave PAW DFT code. That relaxed the cell's atoms again at its volume, to 0.003 eV/Å, and found its force constants by perturbation theory, at 500 eV and Γ. They were interpolated to 4×4×4 wavevectors, with the long-ranged forces of the Born charges. A mode's diffusivity sums its couplings to the others by the heat flux, and we gave that sum's delta function a Gaussian's standard deviation of 1.3 meV, which is four spacings of the lower half of the modes. The modes have Bose–Einstein statistics, and the structure is frozen at every temperature. Anharmonicity, the long free paths of sound waves, any electrons' heat and a film's interfaces are left out.", "known_error": "It usually reads low, and it failed its check on films. For about 55 bulk oxide glasses at room temperature, it gave a median 0.8 of the measured value, and 0.65 to 1.1 for eight in ten. About a quarter of those were measured as diffusivities, which we multiplied by our own heat capacities. For 19 oxide and nitride films the median was 0.8 too, but that range was 0.5 to 1.6, and it predicted the changes between one laboratory's films no better than assuming none. In–Zn and In–Ga–Zn oxides read 0.45 to 0.75, and no oxide of Hf or Zr could be checked. Other temperatures are nearly unchecked, and the cold values can be much lower still, as Si₃N₄'s was at 100 K.", "at_300_k_w_per_m_k": 0.678, "along_x_y_and_z_at_300_k_w_per_m_k": [0.79, 0.715, 0.53], "by_temperature_w_per_m_k": {"100 K": 0.403, "150 K": 0.519, "200 K": 0.591, "250 K": 0.641, "300 K": 0.678, "400 K": 0.73, "500 K": 0.762, "600 K": 0.784}}, "dielectric_response": {"method": "Perturbation theory in r²SCAN+rVV10 by our DFT code, on a shifted 2×2×2 mesh, with the ions' part from the harmonic modes at Γ. One soft mode can dominate that part in a cell.", "known_error": "These weren't themselves checked against measurements. In 356 oxide cells both constants were a median 2% above those of a method in VASP, whose static constant erred by about 25% against measured oxides. That one was 1.6 to 1.8 times too high for five of nine films with much La or Zr, and only 0.4 to 0.6 of the four highest measured constants, those of Nb₂O₅, SrTa₂O₆, LaLuO₃ and a bismuth borate.", "electronic_dielectric_constant": 2.4, "static_dielectric_constant": 4.69, "mean_born_charges_e": {"Ge": 3.23, "O": -1.63, "Si": 3.3}}, "run_times": ["r²SCAN+rVV10 relaxation, perturbation theory with a field and Allen–Feldman sums in our DFT code (102 atoms): 580 s on 16 vCPUs (AMD EPYC)."]}